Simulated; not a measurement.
{"formula": "SrAuO2", "space_group": "C2/m", "property": "large polarons", "method": {"name": "r²SCAN, by Fröhlich's model and Feynman's solution of it, from the band masses, the Born charges and the vibrations at Γ", "program": "dft", "known_error": "In our tests on six simple semiconductors and halides, the electrons' coupling lay within 20% of the value that follows from measurements in five (listed by Devreese, arXiv:cond-mat/0004497) and was half of it in CuCl (whose measured phonon we took from memory), and holes, edges of d or f bands and compounds of Pb, Bi or Po weren't tested."}, "notes": ["Spin–orbit coupling is left out. Where an edge is made of the levels of Au, other than s levels, it can change that carrier's mass severalfold, and the other values change with the mass.", "Masses are in electron masses, at the polar phonons' energy from each band edge, and α is the Fröhlich coupling. The model leaves out short-range forces, which can trap a carrier whatever its α.", "Here k is in the reciprocal vectors of the cell that is given.", "The remaining notes are on the crystal's structure and ground state.", "In our tests on compounds of Rh, Ir, Pd, Pt or Au with oxygen or a halogen, the gap in r²SCAN was typically 30 to 50% narrower than HSE06's, which may itself be too wide."], "values": {"electron_frohlich_coupling": 1.86, "electron_polaron_binding_meV": 63, "electron_polaron_mass_m_e": 0.88, "hole_frohlich_coupling": null, "hole_polaron_binding_meV": null, "hole_polaron_mass_m_e": null, "mean_longitudinal_polar_phonon_meV": 33}, "structure": {"cell": {"a": 7.088, "b": 9.851, "c": 3.624, "beta": 89.94}, "sites": [["Sr", "4e", 0.25, 0.25, 0], ["Au", "2c", 0, 0, 0.5], ["Au", "2d", 0, 0.5, 0.5], ["O", "4h", 0, 0.2058, 0.5], ["O", "4i", 0.2508, 0, 0.7725]], "relaxed_in": "r²SCAN", "starting_structure": "a calculated one from the Materials Project"}, "ground_state": {"method": "r²SCAN", "program": "dft", "energy_above_hull_meV_per_atom": 49, "magnetic_order": "none"}, "notes_on_the_results": {"notes": ["ε∞ is 5.79 and ε₀ is 13.8, and 1/ε∞ − 1/ε₀, as a mean over directions, is 0.102. The longitudinal polar modes that screen most lie between 13 and 77 meV. One mean stands for them only roughly.", "Electrons, at the zone-boundary point k = (0.5, 0.5, 0.5): the conductivity mass is 0.57, and α uses ⟨√m⟩² = 0.68. Summed over the polar modes, α is 1.86, and with a mean phonon of 33 meV the length √(ħ/2mω) is 13.1 Å. The polaron is bound by 63.0 meV, and its mass is 0.88. With the band's anisotropy, the coupling is taken to add to the polaron's mass as α = 2.25 would in a round band. By direction and band, the masses run from about 0.28 to 2.2 or more, so one mass stands for them only roughly. Another valley at a point near k = (0.06, 0.62, −0.17), 0.13 eV further from the gap, is left out.", "Holes, at the zone-boundary point k = (0, 1, 0): the conductivity mass is 1.5, and α uses ⟨√m⟩² = 1.5. Summed over the polar modes, α is 2.84, and with a mean phonon of 33 meV the length √(ħ/2mω) is 8.7 Å. The polaron is bound by 96.4 meV, and its mass is 2.7. None of these numbers for the holes counts as a value, since in r²SCAN another valley at the zone-boundary point k = (0, 0, 0.5), or a flat stretch of the band, lies within 0.05 eV of their edge, and the model leaves that out."]}, "run_times": {"this_property": ["r²SCAN DFPT Γ-point phonons, permittivity and Born charges with their ground state (8 atoms, 120 k-points, 360-point k-mesh for the density and further k-points of its own for the field's response): 3.0 min on 4 vCPUs (Intel Xeon 6975P-C).", "r²SCAN single point with band energies, 7 runs (8 atoms, 80 k-points): from 7 s (bands at 105 k-points) to 10 s (bands at 15 k-points) on 4 vCPUs, summing to 59 s.", "Together these used 16 vCPU-minutes."]}}